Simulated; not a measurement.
{"formula": "AgIn3Sb2Te2", "space_group": "P-4m2", "property": "lattice thermal conductivity", "of": {"temperature_K": 600}, "method": {"name": "the phonons' Boltzmann equation with three-phonon, four-phonon and isotope scattering but none by electrons, and wave-like tunnelling between branches, on forces from r²SCAN+rVV10", "program": "The DFT code, phono3py 4.13 and FourPhonon 1.3, with our own scripts for the force constants", "known_error": "In our test of r²SCAN near 300 K on 7 crystals with such strongly damped phonons, it was typically a factor of 1.4 from the measured value, and mostly too low. None of those was a metal or a magnet, or held hydrogen."}, "notes": ["The crystal is taken as perfectly ordered, and any mixing of its elements on one kind of site, as in a solid solution, would usually lower the conductivity, and greatly if their masses differ widely.", "The conductivity is a mean over directions, for the perfect lattice as it is at 0 K, whether or not that survives to this temperature.", "The force constants were fitted to the forces in 140 randomly displaced supercells, without the long-range forces of Born charges, which need a gap.", "The strongest bonds set the cubic forces' share, which says little of a loosely held atom.", "The carriers' medians are weighted by the heat that each mode carries, and that of the free path needn't be the product of the other two. These medians follow whichever modes still carry the heat, so more scattering can raise them.", "Branches are counted from the lowest at each wavevector.", "The phonons' mesh has 1,445 wavevectors, and a listed mode's share of the heat is that of all its equivalent wavevectors together. The modes nearest Γ also stand for the longer waves that the mesh misses, so their shares, and those of the lowest frequencies, depend on the mesh. The four-phonon rates are sampled at random, so the lifetime and share of a mode that is scattered mostly that way can be far off.", "Tunnelling between branches is in the conductivity, and is left out of the shares of the heat and of the medians.", "The grains' walls are taken to scatter every phonon. The values by axis within one grain have the bulk crystal's tunnelling.", "An element's sites are numbered in the order in which the structure lists them.", "The heat capacity and the diffusivity too are the vibrations' alone.", "The supercells' electrons are smeared by 0.2 eV, which weakens any anomaly that comes from the Fermi surface.", "Wavevectors q are in the reciprocal axes of the conventional cell.", "The values leave out spin–orbit coupling.", "The remaining notes are on the crystal's structure and ground state.", "r²SCAN+rVV10 puts Cu's and Ag's filled d levels too high, so such a compound's gap is typically 0.6 to 1.1 eV too narrow, and can close."], "caution": "Some of these results are doubtful; see the notes after them.", "structure": {"cell": {"a": 4.579, "c": 13.006}, "sites": [["Ag", "1a", 0, 0, 0], ["In", "1d", 0, 0, 0.5], ["In", "2f", 0.5, 0.5, 0.2484], ["Sb", "2g", 0, 0.5, 0.3739], ["Te", "2g", 0, 0.5, 0.88]], "relaxed_in": "r²SCAN+rVV10", "starting_structure": "a calculated one, made by putting other elements into a structure from the Materials Project or the Crystallography Open Database and relaxing it with the learned potential PET-OMat"}, "values": {"conductivity_W_per_m_K": 1.1, "conductivity_by_axis_W_per_m_K": {"a": 1.2, "b": 1.2, "c": 0.79}, "isotopically_pure_conductivity_W_per_m_K": 1.1, "conductivity_in_100_nm_grains_W_per_m_K": 0.82, "conductivity_by_axis_within_one_100_nm_grain_W_per_m_K": {"a": 0.95, "b": 0.95, "c": 0.55}, "frequency_below_which_heat_is_carried_in_100_nm_grains_cm-1": {"50%": 37, "90%": 78}, "percent_of_heat_by_the_lowest_three_branches_in_100_nm_grains": 40, "lattice_thermal_diffusivity_mm2_per_s": 0.9, "isochoric_heat_capacity_MJ_per_m3_K": 1.21, "heat_carriers": {"median_free_path_nm": 12, "median_speed_km_per_s": 1.5, "median_lifetime_ps": 7.5, "percent_of_heat_capacity_that_carries_half_the_heat": 1.3}, "frequency_below_which_heat_is_carried_cm-1": {"50%": 29, "90%": 69}, "percent_of_heat_by_frequency_cm-1": {"0 to 10": 14, "10 to 20": 26, "20 to 30": 10, "30 to 40": 14, "40 to 50": 14, "50 to 60": 7, "60 to 70": 4, "70 to 80": 3, "80 to 90": 2, "over 90": 5}, "percent_of_heat_by_branch": {"1": 23, "2": 21, "3": 10, "4": 6, "5": 5, "6": 6, "7 to 24": 30}, "modes_that_carry_the_most_heat": [{"branch": 2, "at": "q = (1/17, 0, 0)", "equivalent_wavevectors": 4, "frequency_cm-1": 8, "speed_km_per_s": 1.9, "lifetime_ps": 170, "percent_of_heat": 4.5}, {"branch": 1, "at": "q = (1/17, 0, 0)", "equivalent_wavevectors": 4, "frequency_cm-1": 6, "speed_km_per_s": 1.3, "lifetime_ps": 260, "percent_of_heat": 3.2}, {"branch": 2, "at": "q = (1/17, 0, 1/5)", "equivalent_wavevectors": 8, "frequency_cm-1": 11, "speed_km_per_s": 1.6, "lifetime_ps": 85, "percent_of_heat": 3.1}, {"branch": 1, "at": "q = (1/17, 0, 1/5)", "equivalent_wavevectors": 8, "frequency_cm-1": 10, "speed_km_per_s": 1.5, "lifetime_ps": 80, "percent_of_heat": 2.5}, {"branch": 1, "at": "q = (2/17, 1/17, 1/5)", "equivalent_wavevectors": 16, "frequency_cm-1": 15, "speed_km_per_s": 1.6, "lifetime_ps": 44, "percent_of_heat": 2.4}, {"branch": 1, "at": "q = (1/17, 1/17, 0)", "equivalent_wavevectors": 4, "frequency_cm-1": 10, "speed_km_per_s": 1.9, "lifetime_ps": 100, "percent_of_heat": 2.4}, {"branch": 3, "at": "q = (0, 0, 1/5)", "equivalent_wavevectors": 2, "frequency_cm-1": 16, "speed_km_per_s": 3.2, "lifetime_ps": 46, "percent_of_heat": 2.2}, {"branch": 1, "at": "q = (1/17, 1/17, 1/5)", "equivalent_wavevectors": 8, "frequency_cm-1": 10, "speed_km_per_s": 1.3, "lifetime_ps": 89, "percent_of_heat": 1.9}], "heat_capacity_weighted_anharmonic_linewidth_percent_of_frequency": 6.7, "that_linewidth_without_four_phonon_scattering_percent": 4.0, "cubic_forces_at_classical_thermal_displacements_percent_of_harmonic": 30, "four_phonon_percent_of_heat_carrying_phonons_scattering": 44, "tunnelling_percent_of_conductivity": 11}, "ground_state": {"method": "r²SCAN+rVV10", "program": "dft", "energy_above_hull_meV_per_atom": 12, "magnetic_order": "none"}, "notes_on_the_results": {"notes": ["In r²SCAN+rVV10 the crystal has no gap, or one of under 0.1 eV. Heat that electrons carry, which is most of a good metal's, is left out, and so is their scattering of phonons. In our test, InAs, InSb and black phosphorus, whose calculated gaps are under 0.1 eV, came within 13% of their measured conductivities. Cu, TiC and θ-TaN came within 15% of the lattice's part in published calculations that have that scattering, but W was 4 times as high. Al was about 2 to 3.5 times as high as published even without it. TiN, HfN, TaC and NbC, which were checked for their high values, were 4 to 9 times as high as published lattice parts.", "The conductivity would be 90% higher without four-phonon scattering, and 1% lower in the relaxation-time approximation. The rise without four-phonon scattering is more than those collisions' share suggests, partly since it rests on modes with little other scattering, which are sampled coarsely.", "Our own correction for the longest sound waves, which phono3py's mesh samples poorly, gives 10% of the conductivity.", "Tunnelling isn't calculated again for the mean values without four-phonon scattering, with one isotope of each element and in grains, but is held at 0.12 W/(m K).", "By the fitted force constants, the lowest optical mode at Γ is 26 cm⁻¹, moving the atoms mostly perpendicular to c, with 43% of its kinetic energy on Ag, 34% on Te and 14% on In (12% on In2); and the lowest mode of the waves that double the cell, at Z, is 20 cm⁻¹, moving the atoms mostly perpendicular to c, with 35% of its kinetic energy on In (22% on In2 and 13% on In1), 29% on Sb, 20% on Te and 17% on Ag. Under 40 cm⁻¹ the fit can be off by tens of cm⁻¹, and can hide a weak instability.", "At 600 K its phonons are strongly damped. Heat then also shifts their frequencies, which is left out, and can change the value by a third or more.", "A separate calculation of its harmonic spectrum, by frozen waves, found no imaginary mode at its own wavevectors."]}, "run_times": {"this_property": ["Drawing of randomly displaced supercells: 1 s on 4 vCPUs (AMD EPYC).", "r²SCAN+rVV10 single point, 144 runs: from 15 s (24 atoms, 24 k-points) to 76 s (40 atoms, 48 k-points) on 16 vCPUs (AMD EPYC), summing to 64 min.", "phono3py and FourPhonon, phonon Boltzmann transport with three-phonon scattering and randomly sampled four-phonon processes, after a fit of force constants to given forces (8 atoms, 1,445 three-phonon q-points): 4.3 min on 16 vCPUs (Intel Xeon).", "Together these used 18 vCPU-hours."]}}